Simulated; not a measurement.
{"series": "A free film of polar orthorhombic (Pca2₁) Hf0.5Zr0.5O2 with (110) faces, 8 layers of cations thick, at its crystal's own lattice, with n × (HF taken up) on each face of the cell", "what_changes": "the number n", "about": "These values are gathered from the members' own records, and the series may have further members that aren't given here. A pair of members is compared in the methods that have both. The methods disagree on it if two put it in opposite orders, each by more than any stated margin, and it's otherwise too close to tell if one is within that margin. Signs are counted likewise. A percentage is null where the mean size is within the margin. Agreement between methods doesn't show that they're right.", "quantities": [{"quantity": "the mean surface energy of its two faces, against free HF at 0 K, in J/m²", "methods_and_checks": ["Single points, in VASP unless another code is named, on r²SCAN+rVV10 structures that the learned potential PET-MAD searched, at 0 K with static nuclei. One-shot HSE06 is HSE06's energy and levels on r²SCAN+rVV10's orbitals, without self-consistency. It hasn't been checked against measurements. A search with twice the effort, from another seed, found a lower form, by over 0.02 J/m², in 3 of 34 films with an ending or moved ions that keep their phase. The largest gain was 0.09 J/m², or 8% of their mean surface energy. The records give the forms so found, but a film with no such start may have missed as much."], "members": [{"member": "n = 1", "r²SCAN+rVV10": 0.715, "r²SCAN": 0.51, "PBEsol": 0.472, "LDA": 0.555, "one-shot HSE06": 0.428, "HSE06": 0.424}, {"member": "n = 3", "r²SCAN+rVV10": -0.967, "r²SCAN": -1.071, "PBEsol": -0.984, "LDA": -1.2, "one-shot HSE06": -0.965}], "agreement": {"margin": 0.02, "all methods": {"on_each_member's_sign": {"agree": 2, "disagree": 0}, "on_each_pair's_order": {"agree": 1, "disagree": 0}}, "r²SCAN against r²SCAN+rVV10": {"on_each_member's_sign": {"agree": 2, "disagree": 0}, "on_each_pair's_order": {"agree": 1, "disagree": 0}, "mean_difference": -0.154, "mean_absolute_difference_as_percent_of_the_mean_size": 18.4, "mean_absolute_difference_in_changes_between_members_as_percent_of_their_mean_size": 6.0}, "PBEsol against r²SCAN+rVV10": {"on_each_member's_sign": {"agree": 2, "disagree": 0}, "on_each_pair's_order": {"agree": 1, "disagree": 0}, "mean_difference": -0.13, "mean_absolute_difference_as_percent_of_the_mean_size": 15.5, "mean_absolute_difference_in_changes_between_members_as_percent_of_their_mean_size": 13.4}, "LDA against r²SCAN+rVV10": {"on_each_member's_sign": {"agree": 2, "disagree": 0}, "on_each_pair's_order": {"agree": 1, "disagree": 0}, "mean_difference": -0.196, "mean_absolute_difference_as_percent_of_the_mean_size": 23.4, "mean_absolute_difference_in_changes_between_members_as_percent_of_their_mean_size": 4.3}, "one-shot HSE06 against r²SCAN+rVV10": {"on_each_member's_sign": {"agree": 2, "disagree": 0}, "on_each_pair's_order": {"agree": 1, "disagree": 0}, "mean_difference": -0.142, "mean_absolute_difference_as_percent_of_the_mean_size": 17.2, "mean_absolute_difference_in_changes_between_members_as_percent_of_their_mean_size": 17.2}}}, {"quantity": "the film's energy over the compound's usual crystal, against free HF at 0 K, in meV per cation", "methods_and_checks": ["Single points, in VASP unless another code is named, on r²SCAN+rVV10 structures that the learned potential PET-MAD searched, at 0 K with static nuclei. One-shot HSE06 is HSE06's energy and levels on r²SCAN+rVV10's orbitals, without self-consistency. It hasn't been checked against measurements. A search with twice the effort, from another seed, found a lower form, by over 0.02 J/m², in 3 of 34 films with an ending or moved ions that keep their phase. The largest gain was 0.09 J/m², or 8% of their mean surface energy. The records give the forms so found, but a film with no such start may have missed as much."], "members": [{"member": "n = 1", "r²SCAN+rVV10": 244.6, "r²SCAN": 201.9, "PBEsol": 191.5, "LDA": 203.2, "one-shot HSE06": 189.6, "HSE06": 188.8}, {"member": "n = 3", "r²SCAN+rVV10": -238.3, "r²SCAN": -252.2, "PBEsol": -226.7, "LDA": -300.7, "one-shot HSE06": -210.3}], "agreement": {"margin": 3.0, "all methods": {"on_each_member's_sign": {"agree": 2, "disagree": 0}, "on_each_pair's_order": {"agree": 1, "disagree": 0}}, "r²SCAN against r²SCAN+rVV10": {"on_each_member's_sign": {"agree": 2, "disagree": 0}, "on_each_pair's_order": {"agree": 1, "disagree": 0}, "mean_difference": -28.3, "mean_absolute_difference_as_percent_of_the_mean_size": 11.7, "mean_absolute_difference_in_changes_between_members_as_percent_of_their_mean_size": 6.0}, "PBEsol against r²SCAN+rVV10": {"on_each_member's_sign": {"agree": 2, "disagree": 0}, "on_each_pair's_order": {"agree": 1, "disagree": 0}, "mean_difference": -20.7, "mean_absolute_difference_as_percent_of_the_mean_size": 13.4, "mean_absolute_difference_in_changes_between_members_as_percent_of_their_mean_size": 13.4}, "LDA against r²SCAN+rVV10": {"on_each_member's_sign": {"agree": 2, "disagree": 0}, "on_each_pair's_order": {"agree": 1, "disagree": 0}, "mean_difference": -51.9, "mean_absolute_difference_as_percent_of_the_mean_size": 21.5, "mean_absolute_difference_in_changes_between_members_as_percent_of_their_mean_size": 4.3}, "one-shot HSE06 against r²SCAN+rVV10": {"on_each_member's_sign": {"agree": 2, "disagree": 0}, "on_each_pair's_order": {"agree": 1, "disagree": 0}, "mean_difference": -13.5, "mean_absolute_difference_as_percent_of_the_mean_size": 17.2, "mean_absolute_difference_in_changes_between_members_as_percent_of_their_mean_size": 17.2}}}, {"quantity": "the film's gap, in eV", "methods_and_checks": ["Single points, in VASP unless another code is named, on r²SCAN+rVV10 structures that the learned potential PET-MAD searched, at 0 K with static nuclei. One-shot HSE06 is HSE06's energy and levels on r²SCAN+rVV10's orbitals, without self-consistency. The crystals' ionisation energies in HSE06, one-shot or self-consistent, against 9 from photoemission on oxides and GaN: 7% off on average (our mark is 10%), and 3 are too large in size; the changes between them are 71% off (mark 50%), and 24 of 27 go the right way. This missed our marks. A search with twice the effort, from another seed, found a lower form, by over 0.02 J/m², in 3 of 34 films with an ending or moved ions that keep their phase. The largest gain was 0.09 J/m², or 8% of their mean surface energy. The records give the forms so found, but a film with no such start may have missed as much. With hydrogen on the faces, the levels depend on which of several nearly tied arrangements is lowest. In 33 of our first 94 watered films with several forms, those within 0.1 eV of each other differed by over 0.5 eV in the vacuum's step, and by up to 1.9 eV, or 30% of an ionisation energy. One-shot gaps are wider than self-consistent ones by 10% in TiO2, 32% in CeO2, and within 5% of them in our other compounds that had both."], "members": [{"member": "n = 1", "r²SCAN+rVV10": 4.49, "one-shot HSE06": 5.74, "HSE06": 5.64}, {"member": "n = 3", "r²SCAN+rVV10": 4.71, "one-shot HSE06": 5.94}], "agreement": {"margin": 0.05, "all methods": {"on_each_member's_sign": {"agree": 2, "disagree": 0}, "on_each_pair's_order": {"agree": 1, "disagree": 0}}, "one-shot HSE06 against r²SCAN+rVV10": {"on_each_member's_sign": {"agree": 2, "disagree": 0}, "on_each_pair's_order": {"agree": 1, "disagree": 0}, "mean_difference": 1.24, "mean_absolute_difference_as_percent_of_the_mean_size": 27.0, "mean_absolute_difference_in_changes_between_members_as_percent_of_their_mean_size": 9.1}}}, {"quantity": "the crystal's ionisation energy through the film's faces, as their mean, in eV", "methods_and_checks": ["Single points, in VASP unless another code is named, on r²SCAN+rVV10 structures that the learned potential PET-MAD searched, at 0 K with static nuclei. One-shot HSE06 is HSE06's energy and levels on r²SCAN+rVV10's orbitals, without self-consistency. The crystals' ionisation energies in HSE06, one-shot or self-consistent, against 9 from photoemission on oxides and GaN: 7% off on average (our mark is 10%), and 3 are too large in size; the changes between them are 71% off (mark 50%), and 24 of 27 go the right way. This missed our marks. A search with twice the effort, from another seed, found a lower form, by over 0.02 J/m², in 3 of 34 films with an ending or moved ions that keep their phase. The largest gain was 0.09 J/m², or 8% of their mean surface energy. The records give the forms so found, but a film with no such start may have missed as much. With hydrogen on the faces, the levels depend on which of several nearly tied arrangements is lowest. In 33 of our first 94 watered films with several forms, those within 0.1 eV of each other differed by over 0.5 eV in the vacuum's step, and by up to 1.9 eV, or 30% of an ionisation energy. One-shot gaps are wider than self-consistent ones by 10% in TiO2, 32% in CeO2, and within 5% of them in our other compounds that had both."], "members": [{"member": "n = 1", "r²SCAN+rVV10": 7.6, "one-shot HSE06": 8.35, "HSE06": 8.37}, {"member": "n = 3", "r²SCAN+rVV10": 7.91, "one-shot HSE06": 8.66}], "agreement": {"margin": 0.05, "all methods": {"on_each_member's_sign": {"agree": 2, "disagree": 0}, "on_each_pair's_order": {"agree": 1, "disagree": 0}}, "one-shot HSE06 against r²SCAN+rVV10": {"on_each_member's_sign": {"agree": 2, "disagree": 0}, "on_each_pair's_order": {"agree": 1, "disagree": 0}, "mean_difference": 0.75, "mean_absolute_difference_as_percent_of_the_mean_size": 9.7, "mean_absolute_difference_in_changes_between_members_as_percent_of_their_mean_size": 0.0}}}, {"quantity": "the energy of the change from the bare film, against free HF at 0 K, in eV for each (HF taken up)", "methods_and_checks": ["Single points, in VASP unless another code is named, on r²SCAN+rVV10 structures that the learned potential PET-MAD searched, at 0 K with static nuclei. One-shot HSE06 is HSE06's energy and levels on r²SCAN+rVV10's orbitals, without self-consistency. It hasn't been checked against measurements. A search with twice the effort, from another seed, found a lower form, by over 0.02 J/m², in 3 of 34 films with an ending or moved ions that keep their phase. The largest gain was 0.09 J/m², or 8% of their mean surface energy. The records give the forms so found, but a film with no such start may have missed as much."], "members": [{"member": "n = 1", "r²SCAN+rVV10": -2.868, "r²SCAN": -2.785, "PBEsol": -2.57, "LDA": -2.824, "one-shot HSE06": -2.676, "HSE06": -2.678}, {"member": "n = 3", "r²SCAN+rVV10": -2.244, "r²SCAN": -2.139, "PBEsol": -1.972, "LDA": -2.285, "one-shot HSE06": -1.958}], "agreement": {"margin": 0.03, "all methods": {"on_each_member's_sign": {"agree": 2, "disagree": 0}, "on_each_pair's_order": {"agree": 1, "disagree": 0}}, "r²SCAN against r²SCAN+rVV10": {"on_each_member's_sign": {"agree": 2, "disagree": 0}, "on_each_pair's_order": {"agree": 1, "disagree": 0}, "mean_difference": 0.094, "mean_absolute_difference_as_percent_of_the_mean_size": 3.7, "mean_absolute_difference_in_changes_between_members_as_percent_of_their_mean_size": 3.5}, "PBEsol against r²SCAN+rVV10": {"on_each_member's_sign": {"agree": 2, "disagree": 0}, "on_each_pair's_order": {"agree": 1, "disagree": 0}, "mean_difference": 0.285, "mean_absolute_difference_as_percent_of_the_mean_size": 11.2, "mean_absolute_difference_in_changes_between_members_as_percent_of_their_mean_size": 4.2}, "LDA against r²SCAN+rVV10": {"on_each_member's_sign": {"agree": 2, "disagree": 0}, "on_each_pair's_order": {"agree": 1, "disagree": 0}, "mean_difference": 0.0015, "mean_absolute_difference_as_percent_of_the_mean_size": 1.7, "mean_absolute_difference_in_changes_between_members_as_percent_of_their_mean_size": 13.6}, "one-shot HSE06 against r²SCAN+rVV10": {"on_each_member's_sign": {"agree": 2, "disagree": 0}, "on_each_pair's_order": {"agree": 1, "disagree": 0}, "mean_difference": 0.239, "mean_absolute_difference_as_percent_of_the_mean_size": 9.4, "mean_absolute_difference_in_changes_between_members_as_percent_of_their_mean_size": 15.1}}}, {"quantity": "the mean surface stress, in N/m", "methods_and_checks": ["Single points, in VASP unless another code is named, on r²SCAN+rVV10 structures that the learned potential PET-MAD searched, at 0 K with static nuclei. One-shot HSE06 is HSE06's energy and levels on r²SCAN+rVV10's orbitals, without self-consistency. It hasn't been checked against measurements. A search with twice the effort, from another seed, found a lower form, by over 0.02 J/m², in 3 of 34 films with an ending or moved ions that keep their phase. The largest gain was 0.09 J/m², or 8% of their mean surface energy. The records give the forms so found, but a film with no such start may have missed as much."], "members": [{"member": "n = 1", "r²SCAN+rVV10": -0.53}, {"member": "n = 3", "r²SCAN+rVV10": -0.31}]}, {"quantity": "the polar shift in the film's middle, as a percentage of the crystal's", "methods_and_checks": ["Single points, in VASP unless another code is named, on r²SCAN+rVV10 structures that the learned potential PET-MAD searched, at 0 K with static nuclei. One-shot HSE06 is HSE06's energy and levels on r²SCAN+rVV10's orbitals, without self-consistency. It hasn't been checked against measurements. A search with twice the effort, from another seed, found a lower form, by over 0.02 J/m², in 3 of 34 films with an ending or moved ions that keep their phase. The largest gain was 0.09 J/m², or 8% of their mean surface energy. The records give the forms so found, but a film with no such start may have missed as much. With hydrogen on the faces, the levels depend on which of several nearly tied arrangements is lowest. In 33 of our first 94 watered films with several forms, those within 0.1 eV of each other differed by over 0.5 eV in the vacuum's step, and by up to 1.9 eV, or 30% of an ionisation energy."], "members": [{"member": "n = 1", "r²SCAN+rVV10": 94.0}, {"member": "n = 3", "r²SCAN+rVV10": 95.0}]}]}